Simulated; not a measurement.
{"formula": "HfO2", "space_group": "P2_1/c", "property": "large polarons", "method": {"name": "r²SCAN, by Fröhlich's model and Feynman's solution of it, from the band masses, the Born charges and the vibrations at Γ", "program": "dft", "known_error": "In our tests on six simple semiconductors and halides, the electrons' coupling lay within 20% of the value that follows from measurements in five (listed by Devreese, arXiv:cond-mat/0004497) and was half of it in CuCl (whose measured phonon we took from memory), and holes, edges of d or f bands and compounds of Pb, Bi or Po weren't tested."}, "notes": ["Spin–orbit coupling is left out. Where the edge is made of the p, d or f levels of Hf, it can change a mass severalfold, and the other values change with the mass.", "Masses are in electron masses, at the polar phonons' energy from each band edge, and α is the Fröhlich coupling. The model leaves out short-range forces, which can trap a carrier whatever its α.", "Here k is in the reciprocal vectors of the cell that is given.", "The remaining notes are on the crystal's structure and ground state.", "The gap in r²SCAN is typically 20 to 30% too narrow, by our tests."], "caution": "Some of these results are doubtful; see the notes after them.", "structure": {"cell": {"a": 5.114, "b": 5.181, "c": 5.296, "beta": 99.49}, "sites": [["Hf", "4e", 0.2238, 0.0419, 0.2919], ["O", "4e", 0.0521, 0.7424, 0.5214], ["O", "4e", 0.4302, 0.1665, 0.6558]], "relaxed_in": "r²SCAN", "starting_structure": "a measured one from the Crystallography Open Database"}, "values": {"electron_frohlich_coupling": 2.79, "electron_polaron_binding_meV": 231, "electron_polaron_mass_m_e": 3.0, "hole_frohlich_coupling": 3.82, "hole_polaron_binding_meV": 322, "hole_polaron_mass_m_e": 6.6, "mean_longitudinal_polar_phonon_meV": 80}, "ground_state": {"method": "r²SCAN", "program": "dft", "energy_above_hull_meV_per_atom": 0, "magnetic_order": "none"}, "notes_on_the_results": {"notes": ["ε∞ is 4.54 and ε₀ is 17.7, and 1/ε∞ − 1/ε₀, as a mean over directions, is 0.163. The longitudinal polar modes that screen most lie between 59 and 97 meV.", "Electrons, at the zone-boundary point k = (0.5, 0, 0): the conductivity mass is 1.5, and α uses ⟨√m⟩² = 1.7. Summed over the polar modes, α is 2.79, and with a mean phonon of 80 meV the length √(ħ/2mω) is 5.3 Å. The polaron is bound by 231 meV, and its mass is 3.0. With the band's anisotropy, the coupling is taken to add to the polaron's mass as α = 3.29 would in a round band. By direction and band, the masses run from about 0.99 to 5.2 or more, so one mass stands for them only roughly. So heavy a carrier, with so short a length, may really be a small polaron, which this model doesn't describe.", "Holes, at Γ: the conductivity mass is 2.2, and α uses ⟨√m⟩² = 3.2. Summed over the polar modes, α is 3.82, and with a mean phonon of 80 meV the length √(ħ/2mω) is 3.9 Å. The polaron is bound by 322 meV, and its mass is 6.6. With the band's anisotropy, the coupling is taken to add to the polaron's mass as α = 4.42 would in a round band. By direction and band, the masses run from about 1.7 to 19 or more, so one mass stands for them only roughly. So heavy a carrier, with so short a length, may really be a small polaron, which this model doesn't describe."]}, "run_times": {"this_property": ["r²SCAN DFPT Γ-point phonons, permittivity and Born charges with their ground state (12 atoms, 72 k-points, 288-point k-mesh for the field's response in a reduced basis): 3.8 min on 16 vCPUs (AMD EPYC).", "r²SCAN single point with band energies, 2 runs (12 atoms, 72 k-points, bands at 105 k-points): 13 to 18 s each on 4 vCPUs (AMD EPYC).", "Together these used 62 vCPU-minutes."]}}